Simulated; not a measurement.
{"formula": "TbTl3", "space_group": "Pm-3m", "property": "orbital make-up of the electronic states", "method": {"name": "r²SCAN, with Löwdin's projections of the states", "program": "our DFT code", "known_error": "In our tests on 61 crystals, our DFT code and VASP agreed within 0.05 eV on a centre and 1 point on a share nine times in ten, but another choice of orbitals often changes a share by 10 to 60% of itself, and typically moves a centre by 0.1 eV, or by 0.3 for an early metal's d and 0.7 for a metal's p."}, "notes": ["Our DFT code projects the states on free atoms' orbitals, made orthogonal by Löwdin's method, and our own script averages over energy, so counts and shares are approximate.", "A shell's centre is the mean energy of the middle 80% of its filled states, over all its element's atoms, and its marks are the means around their 10% and 90% points. Its count includes its share of the bonds, so a formally empty shell has one too.", "Energies are from the Fermi level, and states are counted down to −17 eV. A shell may have gaps between its marks, so its centre is a mean and needn't be a level. Weight in a distant band can pull a mark far out, and the centre too.", "Densities of states are of both spins, and are converged to about 5%, except beside narrow peaks and in dips. Those at the Fermi level are averaged over about 0.1 eV, so beside a steep edge they take in its tail.", "The rest of the states lies in shells that aren't named, such as most elements' outer s, or in no orbital, as between the atoms. Most metals' empty p shells aren't projected on, so their neighbours' counts and shares take in part of that weight.", "The d shell of Tb is wide enough to take in part of the neighbours' states, so its weight in the filled states and at the Fermi level can be too high.", "These states are calculated without spin–orbit coupling, which would split Tl 6p.", "The remaining notes are on the crystal's structure and ground state.", "Tb is calculated as trivalent, with its 4f electrons held in the core, so their moment and levels are left out. Its PAW file is pslibrary's, regenerated with an added f projector that was set by agreement with VASP.", "The ground state's values with spin–orbit coupling are our DFT code's without it, plus the changes that VASP finds in r²SCAN, since our DFT code can't add it with our PAW files that hold 4f electrons in the core."], "caution": "The crystal's structure or ground state is in some doubt; see the notes after the results.", "structure": {"cell": {"a": 4.726}, "sites": [["Tb", "1a", 0, 0, 0], ["Tl", "3c", 0, 0.5, 0.5]], "relaxed_in": "r²SCAN", "starting_structure": "a measured one from the Crystallography Open Database"}, "values": {"filled_shells": {"Tb 5d": {"electrons_per_atom": 2.2, "centre_eV": -2.12, "lower_mark_eV": -7.4, "upper_mark_eV": -0.2}, "Tl 6s": {"electrons_per_atom": 1.4, "centre_eV": -6.3, "lower_mark_eV": -9.1, "upper_mark_eV": -2.9}, "Tl 6p": {"electrons_per_atom": 1.8, "centre_eV": -2.87, "lower_mark_eV": -8.2, "upper_mark_eV": -0.5}}, "states_at_the_fermi_level_per_eV_per_atom": 0.47, "mean_states_per_eV_per_atom_in_ranges_from_the_fermi_level": {"−1.5 to 0 eV": 0.62, "−0.3 to 0 eV": 0.6, "0 to 0.3 eV": 0.31, "0 to 1.5 eV": 0.41}, "shares_at_the_fermi_level_percent": {"Tl 6p": 48, "Tb 5d": 37, "Tl 6s": 11, "the rest": 4}, "states_at_the_fermi_level_per_eV_per_atom_of_its_element": {"Tb 5d": 0.68, "Tl 6s": 0.071, "Tl 6p": 0.3}}, "ground_state": {"method": "r²SCAN", "program": "our DFT code", "energy_above_hull_meV_per_atom": 0, "magnetic_order_without_4f_moments": "none"}, "notes_on_the_results": {"notes": ["Within 1.5 eV of the Fermi level the density of states, per eV and atom and averaged over about 0.1 eV, is highest (0.74) at −1.00 eV. It stays above half of that from −2.08 to +0.08 eV. Within 1.5 eV of the Fermi level it is lowest (0.23) at +0.30 eV.", "The remaining notes are on the crystal's structure and ground state.", "Learned potentials relaxed some other structures of this formula and put them higher, and DFT didn't calculate them, so one may still be lower."]}, "run_times": {"this_property": ["Our DFT code, r²SCAN single point with density of states (4 atoms, 8×8×8 k-mesh, 14×14×14 k-mesh for the density of states): 12 s on 4 vCPUs (AMD EPYC)."]}}